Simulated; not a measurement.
{"title": "B in place of C, by its depth in H-covered 3C-SiC(001)-2×1", "sort": "surface segregation", "process": "epitaxy on 3C-SiC from the vapour, or its doping, pretreatment or contamination", "equation": "B (deep) + C (shallow) → B (shallow) + C (deep)", "surface": "H-covered 3C-SiC(001)-2×1: rows of dimers, eight to a cell, on the face that ends in Si. Each dangling bond bears H.", "series": [{"series": "surface segregation, as its sublattice changes (dopant: B; crystal: 3C-SiC; face: (001)-2×1; cover: H)", "what_changes": "its sublattice", "here": "C sites"}, {"series": "surface segregation, as the dopant changes (its sublattice: C sites; crystal: 3C-SiC; face: (001)-2×1; cover: H)", "what_changes": "the dopant", "here": "B"}], "method": {"slab": "The slab has 14 atomic layers, and was built at the bulk's r²SCAN+rVV10 lattice constants. Its lowest two layers are held, as is the underside's ending of H. The top's reconstruction and cover were chosen, and weren't tested against others. The dopant was relaxed from the lattice's sites, and from those with four neighbours in the lattice also with one bond stretched. No other form, such as an interstitial, was searched for. For this record DFT relaxed all but the 64 held atoms of the slab's 272 (BSi₁₁₂C₁₁₁H₄₈), in a periodic cell of 12.31 by 12.31 Å at 90° (1.52 nm²) that is 30 Å high.", "dft": "Plane-wave PAW DFT in our DFT code, with a cutoff of 510 eV (around which the plane waves fade out), a 2×2 mesh of k-points shifted from Γ by 0.5 and 0.5 of a step, Gaussian smearing of 0.02 eV and a dipole correction. Structures were converged on r²SCAN+rVV10's own forces, to 0.03 eV/Å unless a doubt says otherwise, by our optimiser, in which a learned potential only chooses the next point. Each energy is then a single point with a search for lower electronic states, magnetic ones included. The values in HSE06-D3(BJ), rev-vdW-DF2 and RPBE are such single points on r²SCAN+rVV10's structures, and not those methods' own minima or saddles. RPBE has no dispersion term, so can put a state that dispersion binds, as it does a large adsorbed molecule, far too high.", "search": "Each slab was relaxed by DFT from the built lattice, with no search for rebuilt forms, so a lower form may exist."}, "known_errors": ["This sort of step missed our check against measurements. Against 6 measured segregation enthalpies on Si(001) and Ge(001), r²SCAN+rVV10 was off by 0.29 eV on average (53% of their mean size), and too low in 4. On the same structures the error was 0.30 eV (53%) in HSE06-D3(BJ), 0.26 eV (47%) in rev-vdW-DF2, 0.28 eV (51%) in RPBE. Of 9 differences over 0.3 eV between those cases, r²SCAN+rVV10 had the right sign in 8, and was off by 0.39 eV (72%) on average. The references are all one laboratory's, from growth that may not have reached equilibrium, and no compound was checked.", "On our structures, mostly of non-metals, VASP's single points repeated 133 of r²SCAN+rVV10's barriers to 0.008 eV on average (1% of their mean size), and 159 reaction energies to 0.012 eV (1%). A finer k-mesh moved such values by under 0.01 eV on average (under 1%), and by 0.17 eV at most.", "Segregation energies can depend more on the k-mesh than that average, where the dopant gives a carrier. A dopant can also give its carrier to the surface's own states, and its energy then needn't have levelled off by the deep reference's layer.", "Energies are electronic ones, extrapolated to no smearing, with no zero-point, thermal or entropy terms and no spin–orbit coupling. They hold for this slab and coverage, and the slab's size wasn't varied for this case."], "values": [{"quantity": "segregation energy to the second atomic layer", "definition": "The neutral slab's energy with the B atom there, less that with it in the eighth atomic layer, so it's negative where the shallower site is favoured. There is one B atom to 152 Å² of the face, so neither state is the dilute bulk's. Where a layer has several such sites, the lowest counts.", "eV": {"r²SCAN+rVV10": -0.63, "HSE06-D3(BJ)": -0.68, "rev-vdW-DF2": -0.54, "RPBE": -0.51}, "agreement": "The slab's 3 methods with dispersion agree on the sign, and span 0.14 eV, or 22% of r²SCAN+rVV10's value. RPBE, without dispersion, has the same sign as r²SCAN+rVV10."}, {"quantity": "segregation energy to the fourth atomic layer (between the dimer rows)", "definition": "As for the value before, at this site.", "eV": {"r²SCAN+rVV10": -0.13, "HSE06-D3(BJ)": -0.15, "rev-vdW-DF2": -0.11, "RPBE": -0.11}, "agreement": "The slab's 3 methods with dispersion agree on the sign, and span 0.04 eV, or 31% of r²SCAN+rVV10's value. RPBE, without dispersion, has the same sign as r²SCAN+rVV10."}, {"quantity": "segregation energy to the fourth atomic layer (under a dimer row)", "definition": "As for the value before, at this site.", "eV": {"r²SCAN+rVV10": 0.01, "HSE06-D3(BJ)": -0.06, "rev-vdW-DF2": 0.05, "RPBE": 0.11}, "agreement": "The slab's 3 methods with dispersion disagree on the sign, and span 0.11 eV."}, {"quantity": "segregation energy to the sixth atomic layer", "definition": "As for the value before, at this site.", "eV": {"r²SCAN+rVV10": 0.0, "HSE06-D3(BJ)": -0.04, "rev-vdW-DF2": 0.01, "RPBE": 0.04}, "agreement": "The slab's 3 methods with dispersion lie on both sides of zero, and span 0.05 eV."}], "states": {"about": "All of these are r²SCAN+rVV10's, unless a key names another method. An atom's number is its place in the cell, and a bonded neighbour is any atom within about 1.3 times the sum of the covalent radii, which at a saddle can be a mere contact. Bader's charges are left out where their basins were doubtful, and on a slab with covalent bonds between like atoms, where their signs can mislead. Löwdin's are on another scale, and are too positive by the electrons that their orbitals miss, as their mean shows. Atoms' moments are Hirshfeld's. A slab's gap and edges are those of the whole thin slab at its k-points, surface states and underside included, so they aren't the material's own. Those points omit Γ, so they can overstate even the slab's gap, and serve only to compare states. The dipole is the whole cell's, and is positive where its positive end is on top.", "each": [{"state": "B in the second atomic layer", "formula": "BSi₁₁₂C₁₁₁H₄₈", "forms_relaxed_by_dft": 2, "bonded_neighbours_Å": {"B23": "Si11 1.93, Si7 1.93, Si38 2.02, Si39 2.05"}, "loewdin_charges_e": {"B23": -0.91, "mean of all atoms": 0.04}, "moments_muB": {"cell": 1.0, "B23": 0.18, "Si38": 0.11}, "gap_eV": {"r²SCAN+rVV10": 0.54, "HSE06-D3(BJ)": 0.99}, "band_edges_from_the_vacuum_eV": {"r²SCAN+rVV10": {"highest_filled": -5.6, "lowest_empty": -5.06}, "HSE06-D3(BJ)": {"highest_filled": -5.93, "lowest_empty": -4.94}}, "dipole_e_Å": -0.94, "positions_Å": "Si7 6.47 2.95 20.92; Si11 6.46 6.28 20.92; B23 6.12 4.62 20.00; Si38 4.59 4.62 18.70; Si39 7.68 4.62 18.65"}, {"state": "B in the fourth atomic layer (between the dimer rows)", "formula": "BSi₁₁₂C₁₁₁H₄₈", "forms_relaxed_by_dft": 2, "bonded_neighbours_Å": {"B58": "Si75 1.93, Si74 1.93, Si38 2.00, Si42 2.00"}, "loewdin_charges_e": {"B58": -0.96, "mean of all atoms": 0.04}, "moments_muB": {"cell": 1.0, "B58": 0.25}, "gap_eV": {"r²SCAN+rVV10": 0.57, "HSE06-D3(BJ)": 1.07}, "band_edges_from_the_vacuum_eV": {"r²SCAN+rVV10": {"highest_filled": -5.59, "lowest_empty": -5.02}, "HSE06-D3(BJ)": {"highest_filled": -5.94, "lowest_empty": -4.87}}, "dipole_e_Å": -0.82, "positions_Å": "Si38 4.61 4.60 18.83; Si42 4.62 7.71 18.83; B58 4.62 6.16 17.58; Si74 3.04 6.15 16.47; Si75 6.19 6.16 16.47"}, {"state": "B in the fourth atomic layer (under a dimer row)", "formula": "BSi₁₁₂C₁₁₁H₄₈", "forms_relaxed_by_dft": 2, "bonded_neighbours_Å": {"B59": "Si39 1.93, Si43 1.93, Si76 1.94, Si75 1.94"}, "loewdin_charges_e": {"B59": -0.99, "mean of all atoms": 0.04}, "moments_muB": {"cell": 1.0, "B59": 0.23}, "gap_eV": {"r²SCAN+rVV10": 0.46, "HSE06-D3(BJ)": 0.87}, "band_edges_from_the_vacuum_eV": {"r²SCAN+rVV10": {"highest_filled": -5.69, "lowest_empty": -5.23}, "HSE06-D3(BJ)": {"highest_filled": -6.04, "lowest_empty": -5.17}}, "dipole_e_Å": -0.9, "positions_Å": "Si39 7.69 4.54 18.62; Si43 7.69 7.77 18.62; B59 7.70 6.15 17.56; Si75 6.07 6.16 16.50; Si76 9.32 6.16 16.50"}, {"state": "B in the sixth atomic layer", "formula": "BSi₁₁₂C₁₁₁H₄₈", "forms_relaxed_by_dft": 2, "bonded_neighbours_Å": {"B87": "Si75 1.92, Si103 1.93, Si71 1.96, Si102 1.98"}, "loewdin_charges_e": {"B87": -0.97, "mean of all atoms": 0.04}, "moments_muB": {"cell": 1.0, "B87": 0.23, "Si102": 0.11}, "gap_eV": {"r²SCAN+rVV10": 0.44, "HSE06-D3(BJ)": 0.9}, "band_edges_from_the_vacuum_eV": {"r²SCAN+rVV10": {"highest_filled": -5.64, "lowest_empty": -5.2}, "HSE06-D3(BJ)": {"highest_filled": -5.99, "lowest_empty": -5.09}}, "dipole_e_Å": -0.9, "positions_Å": "Si71 6.08 3.03 16.53; Si75 6.14 6.21 16.55; B87 6.18 4.65 15.43; Si102 4.56 4.58 14.29; Si103 7.73 4.63 14.28"}, {"state": "B in the eighth atomic layer", "formula": "BSi₁₁₂C₁₁₁H₄₈", "forms_relaxed_by_dft": 4, "bonded_neighbours_Å": {"B123": "Si139 1.93, Si140 1.94, Si107 1.95, Si103 1.98"}, "loewdin_charges_e": {"B123": -0.97, "mean of all atoms": 0.04}, "moments_muB": {"cell": 1.0, "B123": 0.23}, "gap_eV": {"r²SCAN+rVV10": 0.41, "HSE06-D3(BJ)": 0.85}, "band_edges_from_the_vacuum_eV": {"r²SCAN+rVV10": {"highest_filled": -5.6, "lowest_empty": -5.19}, "HSE06-D3(BJ)": {"highest_filled": -5.95, "lowest_empty": -5.09}}, "dipole_e_Å": -0.84, "positions_Å": "Si103 7.73 4.59 14.40; Si107 7.67 7.72 14.41; B123 7.69 6.18 13.22; Si139 6.11 6.18 12.11; Si140 9.28 6.12 12.11"}]}, "run_times": ["r²SCAN+rVV10 relaxation in our DFT code, with the learned potential PET-MAD choosing the steps, 12 runs (272 atoms): 1,089 to 3,318 s each on 16 vCPUs (AMD EPYC 9755).", "r²SCAN+rVV10 single point in our DFT code, with a search for lower electronic states, 12 runs (272 atoms): 599 to 770 s each on 16 vCPUs (AMD EPYC 9755).", "rev-vdW-DF2 single point in our DFT code, with a search for lower electronic states, 5 runs (272 atoms): 306 to 638 s each on 16 vCPUs (AMD EPYC 9755, Intel Xeon 6975P-C).", "RPBE single point in our DFT code, with a search for lower electronic states, 5 runs (272 atoms): 418 to 527 s each on 16 vCPUs (AMD EPYC 9755).", "HSE06-D3(BJ) single point in our DFT code, with a search for lower electronic states, 5 runs (272 atoms): 31 to 37 s each on one H100."]}